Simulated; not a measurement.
{"formula": "AgS2", "space_group": "C2/m", "property": "refractive index and optical absorption", "method": {"name": "r²SCAN+rVV10 by independent particles, moved to HSE06's gap, without excitons, local fields, phonons or spin–orbit coupling", "program": "dft", "known_error": "In our tests on 54 crystals with direct gaps over 1.2 eV, it missed the refractive index measured below the gap by 3% on average, while Abbe numbers were about a quarter too high, and absorption near the edge was often only half the measured."}, "notes": ["Local fields would lower the index and the absorption most for light polarised perpendicular to its layers. In our tests on four layered semiconductors, that index less the one within the layers was 0.2 to 0.6 too high, so a large birefringence may be half the real one, and a small one many times too small or of the wrong sign.", "The onsets share the error of HSE06's gap. In our tests on 80 compounds of Cu or Ag, HSE06 missed the measured gap by 0.35 eV on average, and was usually too narrow.", "Coordinates of k are in the reciprocal axes of the conventional cell.", "The remaining notes are on the crystal's structure and ground state.", "r²SCAN+rVV10 puts Cu's and Ag's filled d levels too high, so such a compound's gap is typically 0.6 to 1.1 eV too narrow, and can close."], "caution": "The crystal's structure or ground state is in some doubt; see the notes after the results.", "structure": {"cell": {"a": 10.603, "b": 3.672, "c": 7.684, "beta": 123}, "sites": [["Ag", "4i", 0.1318, 0, 0.494], ["S", "4i", 0.2974, 0, 0.2375], ["S", "4i", 0.4849, 0, 0.2282]], "relaxed_in": "r²SCAN+rVV10", "starting_structure": "a calculated one from the Alexandria database"}, "values": {"refractive_index_at_long_wavelengths": 3.64, "electronic_permittivity": 13.4, "refractive_index_at_589_nm": 2.76, "refractive_index_at_589_nm_by_polarisation": {"along b": 1.43, "perpendicular to the ab plane": 2.9, "along a": 3.95}, "birefringence_at_long_wavelengths": 0.99, "birefringence_at_589_nm": 2.522, "abbe_number": null, "onset_of_direct_absorption_at_1_per_μm_eV": 1.09, "onset_above_band_gap_eV": 0.82, "onset_of_direct_absorption_at_10_per_μm_eV": 1.27, "direct_absorption_at_589_nm_per_μm": 45, "efficiency_of_an_ideal_solar_cell_0.5_μm_thick_by_direct_absorption_percent": 2.0}, "ground_state": {"method": "r²SCAN+rVV10", "program": "dft", "energy_above_hull_meV_per_atom": 91, "magnetic_order": "none"}, "notes_on_the_results": {"notes": ["Every transition is moved up by 0.31 eV, which makes the least direct gap 1.07 eV, as in HSE06. The band gap in HSE06 is 0.27 eV, and without phonons nothing is absorbed between the two.", "The transition across r²SCAN+rVV10's least direct gap, at a point near k = (1, 0.26, 0), is allowed: its Kane energy 2|p|²/m is 1.03 eV, as a mean over polarisations.", "Some polarisation reaches 1 per μm at 1.07 eV, and at 1.35 eV all of them do, a spread of 0.28 eV. The first polarisation lies perpendicular to the ab plane and the last at 3° from a, 88° apart.", "Up to 8 eV, the mean ε₂, smoothed by 0.1 eV, has peaks of 23 at 1.5 eV, 4.6 at 3.9 eV and 8.3 at 7.4 eV.", "Light of 589 nm lies above the direct gap, so the index there is the real part of a complex one, which we haven't tested and which can change fast with the wavelength. The mean index doesn't rise from 656 nm to 486, where it is 3.16 and 2.35, so it has no Abbe number.", "The mean indices, the absorption, its onsets and the efficiency are from n and k averaged over the three principal polarisations, whose permittivities are the eigenvalues of the complex tensor. The electronic permittivity is the mean of those eigenvalues in the static limit, and so needn't be the mean index squared. At 589 nm the three polarisations have indices of 1.43, 2.90 and 3.95, and coefficients 4πk/λ of 72, 58 and 4.3 per μm. The onsets that are given for single polarisations are for linear ones, which needn't be these. Where the polarisations differ much, a real film or powder can be far from their mean, depending on its grains' size and orientation. Strong transitions at lower photon energies push at least one polarisation's ε₁ near or below zero there. Local fields and those transitions' lifetimes would move and weaken that resonance, so the values at this wavelength are only rough.", "Sunlight (AM1.5G) offers 69.0 mA/cm² above the band gap of 0.27 eV, of which a film 500 nm thick on a mirror, with no reflection at its front, absorbs 44.2 by direct transitions. With only the radiative loss of a perfect absorber with that gap, a film's efficiency would be 2.0%. With so indirect a gap a real film also absorbs with a phonon's help, as silicon does, and could be far more efficient.", "The remaining notes are on the crystal's structure and ground state.", "The crystal lies 91 meV per atom above another structure of this formula, one built by analogy in space group Pa-3."]}, "run_times": {"this_property": ["HSE06 single point with band energies (6 atoms, 135 k-points, bands at 6 k-points): 26 s on 16 vCPUs (Intel Xeon).", "HSE06 single point (6 atoms, 135 k-points): 25 s on 16 vCPUs (Intel Xeon).", "r²SCAN+rVV10 single point with independent-particle optics (6 atoms, 240 k-points, 56 bands, k·p interpolation between the k-points): 43 s on 4 vCPUs (Intel Xeon).", "r²SCAN+rVV10 single point with independent-particle optics (6 atoms, 240 k-points, 1 k-point for the optics, 10 empty bands): 21 s on 4 vCPUs (Intel Xeon).", "Together these used 18 vCPU-minutes."]}}